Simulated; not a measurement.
{"formula": "SrSe2", "space_group": "Pnma", "property": "effective masses", "method": {"name": "r²SCAN+rVV10 without spin–orbit coupling or phonons, as the bare bands' conductivity masses, averaged over each edge's carriers at 300 K", "program": "The DFT code and BoltzTraP2 26.3.1", "known_error": "In our tests against HSE06 with spin–orbit coupling, r²SCAN's mean masses were 8% off for the electrons of 12 semiconductors and 13% off for the holes of nine, which were mostly too light."}, "notes": ["A carrier's mass is the harmonic mean over directions.", "The distance to the next band is the least at one k-point, among the states within 0.1 eV of the edge.", "Coordinates of k are in the reciprocal axes of the conventional cell."], "caution": "The crystal's structure or ground state is in some doubt; see the notes after the results.", "values": {"electron_mass_mₑ": 0.45, "electron_masses_by_direction_mₑ": {"along b": 0.24, "along a": 0.49, "along c": 2.0}, "electron_density_of_states_mass_mₑ": 0.84, "effective_density_of_conduction_states_at_300_K_per_cm3": 1.9e+19, "conduction_bottom_at": "near k = (0.33, 0, 0)", "distance_to_the_next_conduction_band_eV": 0.0, "hole_mass_mₑ": 0.49, "hole_masses_by_direction_mₑ": {"along b": 0.22, "along c": 1.2, "along a": 1.3}, "hole_density_of_states_mass_mₑ": 1.2, "effective_density_of_valence_states_at_300_K_per_cm3": 3.2e+19, "valence_top_at": "near k = (0, 0.14, 0)", "distance_to_the_next_valence_band_eV": 0.3}, "structure": {"cell": {"a": 7.413, "b": 4.055, "c": 10.375}, "sites": [["Sr", "4c", 0.1822, 0.25, 0.1502], ["Se", "4c", 0.0976, 0.25, 0.4577], ["Se", "4c", 0.1364, 0.25, 0.8432]], "relaxed_in": "r²SCAN+rVV10", "starting_structure": "a calculated one from the Alexandria database"}, "ground_state": {"method": "r²SCAN+rVV10", "program": "dft", "energy_above_hull_meV_per_atom": 73, "magnetic_order": "none"}, "notes_on_the_results": {"notes": ["The remaining notes are on the crystal's structure and ground state.", "Another structure of this formula, one built by analogy in space group I4/mcm, lies 67 meV per atom below the crystal.", "At its size, the gap in r²SCAN+rVV10 is typically 20 to 40% too narrow, by our tests, and can be under half the real one."]}, "run_times": {"this_property": ["r²SCAN+rVV10 single point with band energies, 6 runs (12 atoms, 72 k-points): from 6 s (bands at 40 k-points) to 38 s (bands at 320 k-points) on 16 vCPUs (AMD EPYC), summing to 2.1 min.", "r²SCAN+rVV10 single point with band energies (12 atoms, 72 k-points, bands at 1 k-point): 18 s on 4 vCPUs (Intel Xeon).", "BoltzTraP2, band interpolation and Boltzmann transport (12 atoms, 6 bands, 670 irreducible k-points): 16 s on 4 vCPUs (AMD EPYC).", "Together these used 36 vCPU-minutes."]}}